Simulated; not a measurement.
{"formula": "C20H10F2N2O2", "space_group": "P-1", "property": "point defect", "of": {"defect": "Cl on F's site"}, "method": {"name": "DD-RSH-CAM supercell at one k-point, with the atoms held where r²SCAN+rVV10 left them after a search in PBEsol, and corrected for its size", "program": "VASP 6.6.1, with our DFT code for the band gap and the permittivities, and pydefect 0.10.1 for the correction"}, "notes": ["Charges from +2 to −2 were calculated, in a supercell of 108 atoms whose images lie 9.4 Å apart. There, at one mean-value k-point, away from Γ, VASP relaxed 14 defect structures with PBEsol, and then, with r²SCAN+rVV10, the best at each charge that the defect held. A relaxation stops, often at its first step in the second functional, once it is predicted to gain under 4 meV more in the first or 8 meV in the second, and that gain is counted. One that runs out of steps may have up to 50 meV left. The size correction (after Kumagai and Oba) uses a static permittivity of 2.7 to 4.6 by axis.", "An electron that might trap itself beside it wasn't sought. Only the nearest neighbours are listed, so longer bonds may be left out.", "In our tests on nine oxides of Zn, Cd or main-group metals, DD-RSH-CAM's gap was always wider than the measured one, by 0.7 eV on average. So this gap may be too wide, and levels may lie nearer one edge or both than is given.", "The remaining notes are on the crystal's structure and ground state.", "In a crystal of molecules, the gap in r²SCAN+rVV10 was typically 35 to 45% narrower than by G₀W₀ in our tests."], "caution": "Some of these results are doubtful; see the notes after them.", "values": {"host_band_gap_eV": 5.42, "stable_charges": [0], "transition_levels": []}, "structure": {"cell": {"a": 6.849, "b": 7.443, "c": 8.296, "alpha": 108.5, "beta": 93.32, "gamma": 111.17}, "sites": [["C", "2i", 0.0596, 0.1546, 0.4293], ["C", "2i", 0.1539, 0.9564, 0.5742], ["C", "2i", 0.2147, 0.1098, 0.5039], ["C", "2i", 0.2203, 0.8485, 0.0526], ["C", "2i", 0.2322, 0.9234, 0.9203], ["C", "2i", 0.2595, 0.5975, 0.1671], ["C", "2i", 0.262, 0.6718, 0.029], ["C", "2i", 0.2844, 0.8288, 0.7645], ["C", "2i", 0.3116, 0.5728, 0.873], ["C", "2i", 0.3233, 0.6523, 0.7423], ["H", "2i", 0.106, 0.2756, 0.3756], ["H", "2i", 0.1834, 0.9278, 0.1728], ["H", "2i", 0.3405, 0.4346, 0.8548], ["H", "2i", 0.3829, 0.1936, 0.5095], ["H", "2i", 0.3623, 0.5795, 0.6207], ["O", "2i", 0.316, 0.9148, 0.6409], ["N", "2i", 0.263, 0.5391, 0.2805], ["F", "2i", 0.2003, 0.0967, 0.9431]], "relaxed_in": "r²SCAN+rVV10", "starting_structure": "a measured one from the Crystallography Open Database"}, "ground_state": {"method": "r²SCAN+rVV10", "program": "our DFT code", "energy_above_hull_meV_per_atom": 369, "magnetic_order": "none"}, "notes_on_the_results": {"notes": ["VASP then ran DD-RSH-CAM on one of the defect's structures and on the perfect cell, with the atoms held. Those are the states that were stable in r²SCAN or might become so, and the hybrid hasn't tested any other charge. The valence-band top is the perfect cell's highest level, moved by r²SCAN's step from its k-point to the true top, and the gap of 5.4 eV is DD-RSH-CAM's by our DFT code. DD-RSH-CAM's share of exact exchange falls from 100% at short range to 33% at long range, which is the inverse of the crystal's electronic permittivity, and is half way between at 0.4 Å.", "The defect is neutral at every Fermi level, with no level found in the gap. No positive state was found to be stable in the gap. No negative state was found to be stable in the gap.", "Counting from the valence-band top, the study from r²SCAN+rVV10's energies, in HSE06's gap of 3.8 eV, has no level in the gap.", "At a charge of 0, it has 1 C at 1.71 Å, where F had 1 C at 1.34 Å, and lies 0.3 Å off the site.", "At a charge of 0, DD-RSH-CAM leaves a force of 0.8 eV/Å, net of any in the perfect cell, on an atom, so that state might gain up to some tenths of an eV by relaxing.", "The remaining notes are on the crystal's structure and ground state.", "Its volume ends 7% smaller than in the measured structure from which it began. The calculation leaves out thermal and zero-point expansion."], "on_the_method": {"known_error": "This sort of defect wasn't checked systematically, but donors' levels deeper than 0.1 eV were 0.4 eV from measured ones on average, and anion vacancies' 0.2 eV."}}, "run_times": {"this_property": ["Our DFT code, r²SCAN DFPT permittivity and Born charges with their ground state (36 atoms, 36 k-points, further k-points of its own for the field's response): 21 s on 16 vCPUs (Intel Xeon).", "Our DFT code, RPA@r²SCAN dielectric matrix at one q-point with its ground state (36 atoms, 2 k-points, 1,530 empty bands, 150 eV screening cutoff): 57 s on 16 vCPUs (Intel Xeon).", "Our DFT code, DD-RSH-CAM single point (36 atoms, 36 k-points): 97 s on 32 vCPUs (Intel Xeon).", "Our DFT code, DD-RSH-CAM's screened stand-in single point with band energies (36 atoms, 36 k-points, bands at 6 k-points): 97 s on 32 vCPUs (AMD EPYC).", "Our DFT code, r²SCAN single point, 2 runs (36 atoms): 6 s (36 k-points) and 13 s (120 k-points) on 16 vCPUs (AMD EPYC).", "Our DFT code, r²SCAN single point with band energies, 4 runs (36 atoms): from 9 s (60 k-points, bands at 4 k-points) to 16 s (36 k-points, bands at 106 k-points) on 16 vCPUs, summing to 53 s.", "Our DFT code, HSE06 single point with band energies (36 atoms, 36 k-points, bands at 7 k-points): 2.0 min on 32 vCPUs (Intel Xeon).", "Our DFT code, r²SCAN DFPT Γ-point phonons, permittivity and Born charges with their ground state (36 atoms, 36 k-points, further k-points of its own for the field's response): 62 s on 16 vCPUs (Intel Xeon).", "pydefect, finite-size charge corrections, 11 runs: 2 to 3 s each on 4 vCPUs (AMD EPYC), summing to 23 s.", "Its runs, timed or not, include those on the perfect crystal, and the semilocal search for the defect's structures."]}}